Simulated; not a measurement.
{"formula": "MgAl2Ge2", "space_group": "P-3m1", "property": "Bader charges", "method": {"name": "r²SCAN, with Bader's analysis of the density", "program": "our DFT code", "known_error": "In our tests on over 100 crystals, our DFT code's and VASP's mean charges of an element differed by 0.01 e in the median, and by about 0.3 e at most, in perchlorates, where our DFT code's match a calculation with all the electrons."}, "notes": ["A Bader charge is not an oxidation state: in a salt it's usually smaller, and in an alloy it also counts how the atoms share the space.", "Our own script averages the atoms' charges, and gives any maximum of the density on a bond between two like atoms of a non-metal or metalloid to those atoms.", "Electrons between the atoms, as in an electride, count as an atom's unless the density has a maximum there."], "structure": {"cell": {"a": 4.094, "c": 6.77}, "sites": [["Mg", "1a", 0, 0, 0], ["Al", "2d", "1/3", "2/3", 0.368], ["Ge", "2d", "1/3", "2/3", 0.7571]], "relaxed_in": "r²SCAN", "starting_structure": "a calculated one from the Materials Project"}, "values": {"mean_charges_e": {"Mg": 1.62, "Al": 1.81, "Ge": -2.62}, "mean_basin_volumes_Å3": {"Mg": 6.9, "Al": 8.5, "Ge": 37.2}}, "ground_state": {"method": "r²SCAN", "program": "our DFT code", "energy_above_hull_meV_per_atom": 0, "magnetic_order": "none"}, "run_times": {"this_property": ["Our DFT code, r²SCAN single point with Bader charges (5 atoms, 1,125 k-points): 10 s on 4 vCPUs (AMD EPYC)."]}}